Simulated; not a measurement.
{"formula": "Sn4P3", "space_group": "R-3m", "property": "Bader charges", "method": {"name": "r²SCAN, with Bader's analysis of the density", "program": "our DFT code", "known_error": "In our tests on over 100 crystals, our DFT code's and VASP's mean charges of an element differed by 0.01 e in the median, and by about 0.3 e at most, in perchlorates, where our DFT code's match a calculation with all the electrons."}, "notes": ["Sites are numbered by element in the order of the structure's list, and are given only where an element's atoms differ by 0.05 e or more.", "A Bader charge is not an oxidation state: in a salt it's usually smaller, and in an alloy it also counts how the atoms share the space.", "Our own script averages the atoms' charges, and gives any maximum of the density on a bond between two like atoms of a non-metal or metalloid to those atoms.", "Electrons between the atoms, as in an electride, count as an atom's unless the density has a maximum there.", "The values leave out spin–orbit coupling.", "The remaining notes are on the crystal's structure and ground state.", "r²SCAN puts grey tin, the reference for Sn, about 0.1 eV per atom too far below white tin, the metal (against the real difference in Mehl et al., arXiv:2010.07168). So a metal's formation energy can be about 0.1 eV too high for each Sn atom, as our fit to measured intermetallics also finds, with a wide scatter. That changes its energy above the hull only where elemental Sn is a competing phase."], "structure": {"cell": {"a": 3.987, "c": 35.571}, "sites": [["Sn", "6c", 0, 0, 0.1334], ["Sn", "6c", 0, 0, 0.2898], ["P", "3a", 0, 0, 0], ["P", "6c", 0, 0, 0.4289]], "relaxed_in": "r²SCAN", "starting_structure": "a calculated one from the Materials Project"}, "values": {"mean_charges_e": {"Sn": 0.73, "P": -0.97}, "charges_of_unlike_sites_e": {"Sn1": 0.6, "Sn2": 0.86, "P1": -1.02, "P2": -0.95}, "mean_basin_volumes_Å3": {"Sn": 22.6, "P": 24.3}}, "ground_state": {"method": "r²SCAN", "program": "our DFT code", "energy_above_hull_meV_per_atom": 35, "magnetic_order": "none"}, "run_times": {"this_property": ["Our DFT code, r²SCAN single point with Bader charges (7 atoms, 675 k-points): 15 s on 4 vCPUs (AMD EPYC)."]}}